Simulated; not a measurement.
{"material": "amorphous SiO₂/largely crystalline HfO₂ with an oxide layer of 75% Ta and 25% Lu", "family": "dipole layers between amorphous silica and largely crystalline hafnia", "design": {"dopant": "Lu", "codopant": "Ta", "share": 75}, "added_cations_1e14_per_cm2": {"Lu": 1.81, "Ta": 5.44}, "method": "Learned potentials made this structure. NEP89 quenched the two films, and PET-MAD relaxed them, and then, with every mass set to 25 u, melted the middle of the stack at 5000 K, held it at 3200 K for 4.5 ps, cooled it to 1400 K in 9 ps and then to 100 K, and relaxed it. r²SCAN at 500 eV (PAW, Γ point, dipole correction) then relaxed it for up to 12 steps, towards 0.12 eV/Å. Atoms tagged 0 stayed where the potentials put them, and those tagged 2 moved as one body. The undoped stacks' and crystalline oxides' values were calculated beforehand in the DFT code, with the same PAW files. A threshold shift is the vacuum step of a blank, which is the same stack with a layer of HfO₂, less this stack's.", "check_against_measurements": "This method missed its check: for six elements, differences between mean shifts were 0.32 V off, where 0.25 was allowed and predicting no change gives 0.44. That supports a large change's direction, and not its size. The other quantities are unchecked. No measured shift was compared for Lu.", "limits": "There is no silicon channel, gate metal or fixed charge, and the layer was put at the interface by hand. The potentials have no explicit long-range electrostatics. PET-MAD's energies favour large dipoles more than r²SCAN's do, so it probably exaggerates differences between layers. The slab's free faces can set its gap. The melt's height is fixed by an assumed volume for each oxide, which the added thickness mostly repeats.", "note": "This is one small glass. Its step scatters from glass to glass by 0.6 to 1.2 V, depending on the layer, so only the mean of many is a prediction. A state's shares are as the DFT code divides it among the atoms, and another division would give other shares.", "zero_of_the_shifts": "The blank only adds HfO₂ to HfO₂, which should shift nothing, yet its vacuum step lies 0.26 ± 0.05 V from that of the stack with no layer, for an unknown cause. So the zero of these shifts is unsure by about that much, and those from the blank were mostly more negative than the measured ones.", "threshold_shift_of_all_cells_V": {"mean": 0.035, "standard_error": 0.078, "cells": 127, "mean_from_the_stack_with_no_layer": 0.296}, "r2SCAN": {"vacuum_step_hafnia_less_silica_eV": -1.224, "slab_gap_eV": 4.089, "highest_filled_state_shares": {"O": 0.93, "Si": 0.0, "Hf": 0.04, "Ta": 0.0, "Lu": 0.03}, "lowest_empty_state_shares": {"O": 0.38, "Si": 0.0, "Hf": 0.16, "Ta": 0.45, "Lu": 0.01}, "threshold_shift_V": 0.133, "largest_force_left_eV_per_angstrom": 0.104, "dopants": {"Lu": {"effective_coordination_number": 5.24, "oxygen_bond_angstrom": 2.199, "share_of_its_oxygens_on_Si": 0.17, "share_of_its_oxygens_on_Hf": 0.67}, "Ta": {"effective_coordination_number": 4.86, "oxygen_bond_angstrom": 1.929, "share_of_its_oxygens_on_Si": 0.21, "share_of_its_oxygens_on_Hf": 0.72}}, "Si_O_Si_bridges": 44, "oxygens_on_one_Si": 8, "O_O_bonds": 0}, "structure_from_the_learned_potentials": {"cell_angstrom": [10.5, 10.5, 30.0], "elements": "O O O Si O O Si Si O O O O O O Si O O Si Si O O O Si O O Si Si Si Si O O O Si Si O O O O O O O O O Si O Si O O O O O O Si Si Si O Si O Si O Si O O Si O Si Si O O O O O O O Hf Hf O O O Hf O O O Hf O Hf Hf O O O O Hf O Hf O O Hf O Hf O Hf O O Hf O Hf O O O O O O Hf O O O O Hf Hf Hf O O O O O Hf O Hf O O O Hf Hf Hf O O Hf O Hf O O O O O O Ta O O O O O O O O Ta O O Lu O Ta Ta O O O O O Lu O Ta Ta", "tags": "01010100010011000111100111110000001010000111001100110011100000001111001121211112211112222111111121111222212212222111221122211112121121122122112111111111111111111111111111", "positions_angstrom": [[1.491, 1.993, 8.971], [3.256, 3.192, 10.731], [9.067, 2.102, 5.465], [1.936, 9.1, 14.706], [9.126, 8.83, 7.623], [2.881, 6.327, 12.778], [10.117, 4.784, 8.347], [3.852, 3.66, 6.634], [1.049, 8.034, 7.69], [4.362, 9.169, 10.422], [8.272, 7.332, 5.623], [5.706, 0.946, 8.192], [7.577, 2.093, 9.897], [0.195, 10.174, 9.051], [5.2, 6.271, 7.249], [8.322, 10.027, 5.428], [3.523, 3.583, 8.194], [0.821, 0.849, 9.92], [3.862, 2.535, 12.096], [0.378, 4.513, 12.602], [8.794, 8.848, 11.771], [2.605, 4.09, 5.722], [10.39, 8.672, 8.626], [1.95, 0.091, 10.842], [8.945, 6.14, 11.661], [8.627, 2.033, 11.132], [7.496, 9.831, 11.645], [9.701, 4.697, 11.522], [1.323, 4.971, 6.096], [8.034, 4.657, 5.819], [4.728, 7.453, 6.243], [4.507, 6.543, 8.696], [7.152, 0.854, 8.943], [3.943, 8.838, 6.539], [2.604, 7.502, 10.484], [4.949, 4.838, 6.544], [10.177, 4.641, 9.949], [9.481, 3.463, 7.643], [6.614, 1.457, 5.746], [8.233, 0.871, 7.724], [0.058, 4.29, 5.357], [7.14, 10.093, 10.054], [2.634, 2.746, 13.155], [3.795, 7.931, 9.419], [1.112, 4.947, 7.725], [1.286, 8.006, 6.077], [10.122, 1.546, 10.748], [3.739, 1.078, 9.352], [4.82, 10.1, 6.112], [6.773, 6.34, 7.51], [8.624, 3.498, 11.773], [10.047, 7.683, 9.821], [9.26, 3.594, 6.026], [5.319, 1.043, 6.602], [3.008, 2.52, 9.277], [2.44, 8.91, 13.113], [3.596, 0.1, 10.632], [9.29, 6.03, 7.708], [9.034, 8.709, 5.998], [0.013, 8.662, 5.349], [8.076, 6.075, 6.626], [2.578, 8.879, 5.689], [1.52, 6.485, 5.6], [8.101, 0.973, 6.102], [6.528, 9.315, 12.83], [2.163, 7.631, 12.083], [9.671, 7.552, 11.378], [0.56, 7.524, 12.179], [3.565, 8.89, 8.118], [4.25, 2.17, 6.206], [4.199, 0.944, 11.878], [8.073, 0.831, 12.151], [6.901, 5.358, 23.945], [0.255, 1.871, 21.888], [4.189, 5.596, 24.044], [1.394, 7.855, 19.087], [7.968, 2.029, 18.558], [9.557, 1.107, 16.369], [2.176, 7.622, 15.347], [4.305, 1.693, 24.084], [8.213, 0.244, 24.086], [5.698, 2.101, 16.991], [4.545, 2.018, 19.632], [8.509, 8.97, 20.047], [7.386, 1.803, 14.903], [6.97, 7.286, 23.258], [1.406, 3.552, 22.475], [5.267, 7.308, 24.477], [10.486, 3.476, 24.064], [8.241, 1.376, 21.684], [6.527, 9.849, 20.261], [6.43, 8.394, 14.658], [4.442, 1.553, 14.724], [5.638, 3.155, 14.542], [6.871, 3.815, 20.621], [9.764, 10.4, 19.907], [9.563, 9.066, 23.88], [2.167, 6.709, 20.807], [3.241, 5.365, 19.628], [7.838, 6.855, 19.656], [9.457, 1.859, 19.986], [8.029, 8.044, 24.651], [8.316, 6.168, 22.113], [9.179, 5.095, 23.638], [5.696, 1.942, 22.651], [8.182, 2.664, 16.571], [2.719, 2.102, 23.002], [4.899, 5.383, 22.23], [2.451, 3.864, 18.351], [2.334, 5.008, 23.481], [2.983, 10.485, 24.244], [8.488, 8.999, 22.169], [6.391, 3.864, 22.496], [2.503, 6.434, 18.118], [3.392, 9.418, 21.92], [2.493, 3.72, 20.761], [10.262, 6.755, 24.124], [4.178, 8.922, 23.714], [6.329, 6.186, 18.615], [4.624, 8.96, 20.345], [4.636, 3.643, 24.559], [5.497, 0.003, 24.204], [8.024, 3.283, 23.543], [3.056, 1.115, 17.661], [10.246, 7.779, 20.428], [9.489, 5.775, 20.264], [2.203, 0.878, 20.645], [9.39, 1.787, 23.421], [9.475, 4.223, 16.298], [0.211, 0.338, 24.031], [4.981, 4.676, 18.851], [6.137, 2.991, 18.947], [6.833, 0.103, 22.578], [1.084, 0.847, 16.824], [3.033, 9.034, 19.216], [2.882, 7.336, 23.94], [1.692, 0.206, 22.511], [8.241, 9.282, 15.236], [1.298, 6.813, 22.732], [5.803, 8.757, 22.311], [8.474, 8.9, 17.975], [0.108, 5.188, 22.045], [0.84, 8.782, 22.847], [5.498, 9.695, 16.032], [10.323, 2.101, 13.692], [3.286, 6.164, 14.606], [7.598, 6.722, 14.439], [0.361, 9.618, 14.937], [1.353, 2.573, 15.824], [4.342, 4.639, 15.022], [9.624, 6.905, 16.239], [0.718, 1.784, 18.592], [4.754, 7.335, 14.6], [7.182, 4.219, 15.224], [8.004, 5.751, 15.972], [7.306, 4.541, 17.757], [1.645, 5.042, 15.061], [0.976, 4.829, 17.153], [9.725, 3.831, 19.99], [4.475, 0.697, 16.319], [1.121, 3.352, 14.039], [0.662, 9.233, 17.559], [0.079, 6.111, 18.616], [2.68, 10.275, 15.586], [4.896, 7.084, 19.762], [6.704, 6.941, 16.81], [9.003, 0.592, 14.276], [5.21, 3.238, 12.626], [2.653, 2.148, 19.379], [9.564, 8.739, 16.532]]}, "structure_after_r2SCAN": {"cell_angstrom": [10.5, 10.5, 30.0], "elements": "O O O Si O O Si Si O O O O O O Si O O Si Si O O O Si O O Si Si Si Si O O O Si Si O O O O O O O O O Si O Si O O O O O O Si Si Si O Si O Si O Si O O Si O Si Si O O O O O O O Hf Hf O O O Hf O O O Hf O Hf Hf O O O O Hf O Hf O O Hf O Hf O Hf O O Hf O Hf O O O O O O Hf O O O O Hf Hf Hf O O O O O Hf O Hf O O O Hf Hf Hf O O Hf O Hf O O O O O O Ta O O O O O O O O Ta O O Lu O Ta Ta O O O O O Lu O Ta Ta", "tags": "01010100010011000111100111110000001010000111001100110011100000001111001121211112211112222111111121111222212212222111221122211112121121122122112111111111111111111111111111", "positions_angstrom": [[1.491, 1.993, 8.971], [3.343, 3.178, 10.683], [9.067, 2.102, 5.465], [2.196, 9.116, 14.517], [9.126, 8.83, 7.623], [3.028, 6.31, 12.671], [10.117, 4.784, 8.347], [3.852, 3.66, 6.634], [1.049, 8.034, 7.69], [4.349, 9.151, 10.416], [8.272, 7.332, 5.623], [5.706, 0.946, 8.192], [7.545, 2.12, 9.873], [0.204, 10.172, 9.044], [5.2, 6.271, 7.249], [8.322, 10.027, 5.428], [3.523, 3.583, 8.194], [0.818, 0.854, 9.911], [4.004, 2.552, 12.032], [0.402, 4.572, 12.581], [8.933, 8.933, 11.759], [2.605, 4.09, 5.722], [10.39, 8.672, 8.626], [1.94, 0.121, 10.857], [8.992, 6.184, 11.643], [8.618, 2.069, 11.084], [7.566, 9.834, 11.596], [9.715, 4.729, 11.51], [1.323, 4.971, 6.096], [8.034, 4.657, 5.819], [4.728, 7.453, 6.243], [4.507, 6.543, 8.696], [7.152, 0.854, 8.943], [3.943, 8.838, 6.539], [2.587, 7.468, 10.4], [4.949, 4.838, 6.544], [10.186, 4.642, 9.942], [9.481, 3.463, 7.643], [6.614, 1.457, 5.746], [8.233, 0.871, 7.724], [0.058, 4.29, 5.357], [7.19, 10.075, 10.01], [2.821, 2.883, 13.111], [3.801, 7.924, 9.4], [1.112, 4.947, 7.725], [1.286, 8.006, 6.077], [10.102, 1.575, 10.686], [3.71, 1.03, 9.308], [4.82, 10.1, 6.112], [6.773, 6.34, 7.51], [8.64, 3.523, 11.755], [10.09, 7.684, 9.826], [9.26, 3.594, 6.026], [5.319, 1.043, 6.602], [3.019, 2.496, 9.258], [2.64, 8.915, 12.927], [3.586, 0.09, 10.622], [9.29, 6.03, 7.708], [9.034, 8.709, 5.998], [0.013, 8.662, 5.349], [8.076, 6.075, 6.626], [2.578, 8.879, 5.689], [1.52, 6.485, 5.6], [8.101, 0.973, 6.102], [6.604, 9.268, 12.739], [2.254, 7.593, 12.007], [9.755, 7.582, 11.393], [0.651, 7.534, 12.191], [3.565, 8.89, 8.118], [4.25, 2.17, 6.206], [4.246, 0.946, 11.822], [8.094, 0.85, 12.084], [7.203, 5.417, 23.628], [0.544, 1.946, 21.558], [4.491, 5.654, 23.728], [1.719, 7.871, 18.796], [8.253, 2.104, 18.255], [9.848, 1.087, 16.132], [2.393, 7.65, 15.178], [4.608, 1.751, 23.768], [8.515, 0.302, 23.77], [5.941, 2.236, 16.654], [4.899, 2.065, 19.352], [8.814, 9.005, 19.741], [7.661, 1.733, 14.689], [7.272, 7.344, 22.942], [1.709, 3.61, 22.159], [5.569, 7.367, 24.161], [10.789, 3.534, 23.747], [8.536, 1.442, 21.369], [6.835, 9.88, 19.919], [6.654, 8.327, 14.573], [4.734, 1.484, 14.441], [5.873, 3.154, 14.4], [7.2, 3.876, 20.304], [10.038, 10.462, 19.572], [9.865, 9.124, 23.563], [2.501, 6.75, 20.512], [3.61, 5.421, 19.355], [8.125, 6.897, 19.352], [9.753, 1.922, 19.687], [8.331, 8.102, 24.335], [8.618, 6.227, 21.797], [9.481, 5.154, 23.322], [5.998, 2.0, 22.335], [8.498, 2.647, 16.256], [3.022, 2.16, 22.686], [5.201, 5.441, 21.913], [2.827, 3.899, 18.09], [2.637, 5.066, 23.165], [3.286, 10.543, 23.927], [8.79, 9.057, 21.853], [6.693, 3.922, 22.18], [2.826, 6.448, 17.853], [3.688, 9.46, 21.607], [2.849, 3.77, 20.48], [10.564, 6.814, 23.808], [4.48, 8.98, 23.397], [6.644, 6.284, 18.258], [4.932, 9.006, 20.041], [4.938, 3.701, 24.242], [5.799, 0.061, 23.888], [8.326, 3.341, 23.226], [3.354, 1.155, 17.416], [10.563, 7.808, 20.153], [9.777, 5.828, 19.953], [2.528, 0.928, 20.359], [9.692, 1.846, 23.105], [9.805, 4.187, 15.883], [0.513, 0.396, 23.715], [5.335, 4.753, 18.498], [6.437, 3.062, 18.634], [7.135, 0.161, 22.262], [1.352, 0.838, 16.629], [3.35, 9.075, 18.904], [3.184, 7.394, 23.623], [1.994, 0.264, 22.194], [8.527, 9.219, 14.991], [1.601, 6.871, 22.416], [6.106, 8.815, 21.994], [8.775, 8.876, 17.686], [0.404, 5.23, 21.714], [1.143, 8.84, 22.531], [5.795, 9.718, 15.935], [10.591, 2.049, 13.505], [3.502, 6.159, 14.486], [7.821, 6.698, 14.128], [0.626, 9.627, 14.719], [1.59, 2.592, 15.679], [4.627, 4.664, 14.875], [9.905, 6.867, 15.896], [1.043, 1.847, 18.359], [4.938, 7.37, 14.478], [7.521, 4.171, 14.873], [8.306, 5.722, 15.632], [7.669, 4.662, 17.398], [1.901, 5.067, 14.968], [1.213, 4.75, 17.001], [10.087, 3.899, 19.564], [4.746, 0.713, 16.073], [1.252, 3.398, 13.941], [0.955, 9.236, 17.302], [0.356, 6.208, 18.299], [2.953, 10.295, 15.372], [5.214, 7.133, 19.444], [7.01, 7.02, 16.45], [9.272, 0.518, 14.041], [5.389, 3.229, 12.483], [2.999, 2.202, 19.106], [9.875, 8.691, 16.254]]}, "run_times": ["melt and quench of 2 cells with the learned potential PET-MAD, 64 runs (170 atoms): 3,289 to 6,056 s each on 4 vCPUs (AMD EPYC, Intel Xeon).", "r²SCAN relaxation, 127 runs (170 atoms): 133 to 1,243 s each on 16 vCPUs (AMD EPYC, Intel Xeon).", "HSE06 single point, 4 runs (170 atoms): 658 to 1,104 s each on 16 vCPUs (AMD EPYC, Intel Xeon)."]}